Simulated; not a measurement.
{"formula": "SrCd(SeO3)2", "space_group": "P2_1/c", "property": "electric field gradients and quadrupole couplings", "method": {"name": "r²SCAN", "program": "dft", "known_error": "In our tests on 74 crystals, 83 quadrupole couplings of various elements lay typically 10% from the measured ones, and within 25% four times in five, though small ones can be far off."}, "notes": ["The gradients are for atoms at rest. Vzz is the tensor's principal value of largest size. A coupling is the size of eQVzz/h, for the isotope's tabulated quadrupole moment Q (Stone, IAEA, INDC(NDS)-0833, 2021). A site's number counts its element's sites in the structure's order.", "The remaining notes are on the crystal's structure and ground state.", "The gap in r²SCAN is typically 20 to 30% too narrow, by our tests."], "structure": {"cell": {"a": 4.513, "b": 15.142, "c": 10.441, "beta": 112.95}, "sites": [["Sr", "4e", 0.2095, 0.1167, 0.4686], ["Cd", "4e", 0.0303, 0.1484, 0.8001], ["Se", "4e", 0.1352, 0.7024, 0.4205], ["Se", "4e", 0.4479, 0.0064, 0.2235], ["O", "4e", 0.0672, 0.001, 0.218], ["O", "4e", 0.0807, 0.2041, 0.254], ["O", "4e", 0.157, 0.202, 0.0138], ["O", "4e", 0.2246, 0.6869, 0.9378], ["O", "4e", 0.3444, 0.534, 0.107], ["O", "4e", 0.4833, 0.1067, 0.7684]], "relaxed_in": "r²SCAN", "starting_structure": "a measured one from the Crystallography Open Database"}, "values": {"sites": {"Sr": {"Vzz_1e21_V_per_m2": 3.76, "asymmetry": 0.59, "isotope": "87Sr", "quadrupole_coupling_size_MHz": 27.8, "highest_NQR_line_MHz": 4.49}, "Cd": {"Vzz_1e21_V_per_m2": 5.84, "asymmetry": 0.51}, "Se1": {"Vzz_1e21_V_per_m2": -35.0, "asymmetry": 0.09}, "Se2": {"Vzz_1e21_V_per_m2": -35.7, "asymmetry": 0.11}, "O1": {"Vzz_1e21_V_per_m2": 13.3, "asymmetry": 0.35, "Vzz_axis": "towards a neighbouring Se", "isotope": "17O", "quadrupole_coupling_size_MHz": 8.23, "highest_NQR_line_MHz": 2.41}, "O2": {"Vzz_1e21_V_per_m2": 13.4, "asymmetry": 0.19, "Vzz_axis": "towards a neighbouring Se", "isotope": "17O", "quadrupole_coupling_size_MHz": 8.32, "highest_NQR_line_MHz": 2.48}, "O3": {"Vzz_1e21_V_per_m2": 12.8, "asymmetry": 0.27, "Vzz_axis": "towards a neighbouring Se", "isotope": "17O", "quadrupole_coupling_size_MHz": 7.91, "highest_NQR_line_MHz": 2.34}, "O4": {"Vzz_1e21_V_per_m2": 13.6, "asymmetry": 0.19, "Vzz_axis": "towards a neighbouring Se", "isotope": "17O", "quadrupole_coupling_size_MHz": 8.42, "highest_NQR_line_MHz": 2.51}, "O5": {"Vzz_1e21_V_per_m2": 13.5, "asymmetry": 0.1, "Vzz_axis": "towards a neighbouring Se", "isotope": "17O", "quadrupole_coupling_size_MHz": 8.36, "highest_NQR_line_MHz": 2.5}, "O6": {"Vzz_1e21_V_per_m2": 12.8, "asymmetry": 0.39, "Vzz_axis": "towards a neighbouring Se", "isotope": "17O", "quadrupole_coupling_size_MHz": 7.92, "highest_NQR_line_MHz": 2.31}}}, "ground_state": {"method": "r²SCAN", "program": "dft", "energy_above_hull_meV_per_atom": 0, "magnetic_order": "none"}, "notes_on_the_results": {"notes": ["By Löwdin's projections, O2's p orbital along the axis of Vzz holds 1.41 electrons, and the two across it 1.80 each on average; O4's p orbital along the axis of Vzz holds 1.41 electrons, and the two across it 1.80 each on average; O5's p orbital along the axis of Vzz holds 1.40 electrons, and the two across it 1.78 each on average. These counts move charge from anions to cations, so they compare only between sites with like neighbours, and to about 0.03 electron. In our tests such counts followed large changes of a gradient, but not always those of about 10%."]}, "run_times": {"this_property": ["r²SCAN single point with electric field gradients (40 atoms, 64 k-points): 31 s on 16 vCPUs (Intel Xeon).", "r²SCAN single point (40 atoms, 64 k-points): 50 s on 16 vCPUs (Intel Xeon).", "Together these used 22 vCPU-minutes."]}}